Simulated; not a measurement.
{"formula": "Ca3Ru2Ga9", "space_group": "Immm", "property": "electric field gradients and quadrupole couplings", "method": {"name": "r²SCAN", "program": "dft", "known_error": "In our tests on 74 crystals, 83 quadrupole couplings of various elements lay typically 10% from the measured ones, and within 25% four times in five, though small ones can be far off."}, "notes": ["The gradients are for atoms at rest. Vzz is the tensor's principal value of largest size. A coupling is the size of eQVzz/h, for the isotope's tabulated quadrupole moment Q (Stone, IAEA, INDC(NDS)-0833, 2021). A site's number counts its element's sites in the structure's order."], "caution": "Some of these results are doubtful; see the notes after them.", "values": {"sites": {"Ca1": {"Vzz_1e21_V_per_m2": -0.65, "asymmetry": 0.73, "isotope": "43Ca", "quadrupole_coupling_size_MHz": 0.639, "highest_NQR_line_MHz": 0.129}, "Ca2": {"Vzz_1e21_V_per_m2": -1.87, "asymmetry": 0.05, "isotope": "43Ca", "quadrupole_coupling_size_MHz": 1.85, "highest_NQR_line_MHz": 0.395}, "Ru": {"Vzz_1e21_V_per_m2": -3.91, "asymmetry": 0.99, "isotope": "101Ru", "quadrupole_coupling_size_MHz": 43.5, "highest_NQR_line_MHz": 11.5}, "Ga1": {"Vzz_1e21_V_per_m2": -8.54, "asymmetry": 0.71, "Vzz_axis": "along a", "isotope": "69Ga", "quadrupole_coupling_size_MHz": 35.3, "highest_NQR_line_MHz": 19.1}, "Ga2": {"Vzz_1e21_V_per_m2": -5.95, "asymmetry": 0.35, "Vzz_axis": "along a", "isotope": "69Ga", "quadrupole_coupling_size_MHz": 24.6, "highest_NQR_line_MHz": 12.5}, "Ga3": {"Vzz_1e21_V_per_m2": 5.48, "asymmetry": 0.88, "Vzz_axis": "at 70° to its shortest bond (to Ga)", "isotope": "69Ga", "quadrupole_coupling_size_MHz": 22.6, "highest_NQR_line_MHz": 12.7}}}, "structure": {"cell": {"a": 4.218, "b": 9.503, "c": 12.629}, "sites": [["Ca", "2a", 0, 0, 0], ["Ca", "4i", 0, 0, 0.2993], ["Ru", "4h", 0, 0.179, 0.5], ["Ga", "2d", 0.5, 0, 0.5], ["Ga", "8l", 0, 0.284, 0.128], ["Ga", "8l", 0, 0.3584, 0.3437]], "relaxed_in": "r²SCAN", "starting_structure": "a calculated one from the Alexandria database"}, "ground_state": {"method": "r²SCAN", "program": "dft", "energy_above_hull_meV_per_atom": 72, "magnetic_order": "none"}, "notes_on_the_results": {"notes": ["By Löwdin's projections, Ga1's p orbital along the axis of Vzz holds 0.88 electrons, and the two across it 0.67 each on average; Ga2's p orbital along the axis of Vzz holds 0.80 electrons, and the two across it 0.71 each on average; Ga3's p orbital along the axis of Vzz holds 0.69 electrons, and the two across it 0.77 each on average. These counts move charge from anions to cations, so they compare only between sites with like neighbours, and to about 0.03 electron. In our tests such counts followed large changes of a gradient, but not always those of about 10%.", "At Ca1, Ca2 and Ru, a coarser mesh of k-points may change the gradient by up to a quarter, or by 0.04 × 10²¹ V/m² where it is small.", "Where the asymmetry is near 1, Vzz's sign and axis say little."]}, "run_times": {"this_property": ["r²SCAN single point with electric field gradients, 2 runs (14 atoms): 12 s (400 k-points) and 19 s (768 k-points) on 16 vCPUs (AMD EPYC).", "r²SCAN single point (14 atoms, 400 k-points): 14 s on 16 vCPUs (AMD EPYC).", "Together these used 12 vCPU-minutes."]}}